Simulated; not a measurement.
{"series": "Oxygen vacancies in whole cells of amorphous In–Ga–Zn oxides in which Zn is 1/6 of the cations", "what_changes": "how much of the rest is Ga, in place of In, and the rate of cooling where the members' names differ in it", "about": "These values are gathered from the members' own records, and the series may have further members that aren't given here. A pair of members is compared in the methods that have both. The methods disagree on it if two put it in opposite orders, each by more than any stated margin, and it's otherwise too close to tell if one is within that margin. Signs are counted likewise. A percentage is null where the mean size is within the margin. Agreement between methods doesn't show that they're right.", "quantities": [{"quantity": "the mean over cells of the level (+2/0) between a cell's lowest forms, from the conduction edge, in eV", "methods_and_checks": ["Plane-wave PAW DFT, in periodic amorphous cells of about 72 metal atoms that a learned potential quenched and r²SCAN relaxed. r²SCAN found the structures, and the hybrids are single points there. DD-PBE0 has 1/ε∞ of exact exchange, and HISS is a double range-separated hybrid. \"HSE06, relaxed\" is no single point, but has each structure converged again in HSE06. The hybrids ran only at each cell's weightiest sites and saddles, of which there are mostly 10 to 25. The ionised vacancy's lowest site is the lowest of a search with a short anneal, net of any lasting gain that was found in the glass, and without changes that span the cell, which can lie lower. A neutral form counts only if it keeps its electrons, though one that gives them to the conduction band may lie lower. The methods share their cells, so they can agree on a difference that is only the cells' scatter, and the margin is only about one standard error of a difference. A formation energy has the Fermi level at the same method's conduction edge, with the atoms at rest, counts O from ½O₂ and H from ½H₂, and has Kumagai and Oba's correction for a charge's images, as the mean over the cell's converged structures at that charge. The level is the Fermi level at which the lowest forms that were found at the two charges tie, wherever they lie in the cell. It's counted from that edge, so one in the gap is negative. We found no measured thermodynamic level or formation energy of this defect in an amorphous film, so those and their trends with composition are unchecked. In crystalline ZnO, each method makes the vacancy deep, with no stable +1 charge, as is observed. Its filled level's depth there was 32% (1.0 eV) less than its absorption peak's energy in HSE06, which misses our bar of 0.8 eV, and 9 to 11% less in DD-PBE0 and HISS. With no bar set, 53 neutral vacancies' filled levels in amorphous InGaZnO₄ were compared with the mean optical depths of states in two sorts of transistor, which were put down to vacancies only by comparison with DFT. On average HSE06's were 17 and 31% too shallow, DD-PBE0's 36 and 13% too deep, and HISS's within 15%. HSE06's gap of amorphous InGaZnO₄ is 21% under measured ones, and DD-PBE0's and HISS's are 8 to 9% over."], "members": [{"member": "In:Ga:Zn = 5:0:1, cooled at 30 K/ps", "note": "6 cells have it, and the standard error is about 0.06. In 2 of those cells it rests on a trap that is shallow in r²SCAN, and half or more of such forms ionised in a larger cell.", "r²SCAN": 0.8, "HSE06": 0.64, "DD-PBE0": 0.36, "HISS": 0.35, "HSE06, relaxed": 0.59}, {"member": "In:Ga:Zn = 4:1:1, cooled at 10 K/ps", "note": "7 cells have it, and the standard error is about 0.06. In 1 of those cells it rests on a trap that is shallow in r²SCAN, and half or more of such forms ionised in a larger cell.", "r²SCAN": 0.64, "HSE06": 0.49, "DD-PBE0": 0.16, "HISS": 0.27, "HSE06, relaxed": 0.44}, {"member": "In:Ga:Zn = 3:2:1, cooled at 10 K/ps", "note": "8 cells have it, and the standard error is about 0.07.", "r²SCAN": 0.35, "HSE06": 0.21, "DD-PBE0": -0.15, "HISS": -0.03, "HSE06, relaxed": 0.17}, {"member": "In:Ga:Zn = 2:3:1, cooled at 10 K/ps", "note": "7 cells have it, and the standard error is about 0.03.", "r²SCAN": 0.41, "HSE06": 0.17, "DD-PBE0": -0.24, "HISS": -0.13, "HSE06, relaxed": 0.11}, {"member": "In:Ga:Zn = 1:4:1, cooled at 10 K/ps", "note": "8 cells have it, and the standard error is about 0.07.", "r²SCAN": 0.13, "HSE06": -0.1, "DD-PBE0": -0.56, "HISS": -0.38, "HSE06, relaxed": -0.13}, {"member": "In:Ga:Zn = 0:5:1, cooled at 10 K/ps", "note": "8 cells have it, and the standard error is about 0.04.", "r²SCAN": -0.1, "HSE06": -0.34, "DD-PBE0": -0.85, "HISS": -0.64, "HSE06, relaxed": -0.36}], "agreement": {"margin": 0.1, "all methods": {"on_each_member's_sign": {"agree": 2, "disagree": 3, "too_close_to_tell": 1}, "on_each_pair's_order": {"agree": 13, "disagree": 0, "too_close_to_tell": 2}}, "HSE06 against r²SCAN": {"on_each_member's_sign": {"agree": 4, "disagree": 0, "too_close_to_tell": 2}, "on_each_pair's_order": {"agree": 14, "disagree": 0, "too_close_to_tell": 1}, "mean_difference": -0.193, "mean_absolute_difference_as_percent_of_the_mean_size": 47.7, "mean_absolute_difference_in_changes_between_members_as_percent_of_their_mean_size": 13.8}, "DD-PBE0 against r²SCAN": {"on_each_member's_sign": {"agree": 2, "disagree": 3, "too_close_to_tell": 1}, "on_each_pair's_order": {"agree": 14, "disagree": 0, "too_close_to_tell": 1}, "mean_difference": -0.585, "mean_absolute_difference_as_percent_of_the_mean_size": 144.4, "mean_absolute_difference_in_changes_between_members_as_percent_of_their_mean_size": 38.3}, "HISS against r²SCAN": {"on_each_member's_sign": {"agree": 2, "disagree": 2, "too_close_to_tell": 2}, "on_each_pair's_order": {"agree": 13, "disagree": 0, "too_close_to_tell": 2}, "mean_difference": -0.465, "mean_absolute_difference_as_percent_of_the_mean_size": 114.8, "mean_absolute_difference_in_changes_between_members_as_percent_of_their_mean_size": 22.8}, "HSE06, relaxed against r²SCAN": {"on_each_member's_sign": {"agree": 4, "disagree": 1, "too_close_to_tell": 1}, "on_each_pair's_order": {"agree": 14, "disagree": 0, "too_close_to_tell": 1}, "mean_difference": -0.235, "mean_absolute_difference_as_percent_of_the_mean_size": 58.0, "mean_absolute_difference_in_changes_between_members_as_percent_of_their_mean_size": 13.6}}}, {"quantity": "the mean over cells of a cell's lowest formation energy at charge +2, with the Fermi level at the conduction edge, in eV", "methods_and_checks": ["Plane-wave PAW DFT, in periodic amorphous cells of about 72 metal atoms that a learned potential quenched and r²SCAN relaxed. r²SCAN found the structures, and the hybrids are single points there. DD-PBE0 has 1/ε∞ of exact exchange, and HISS is a double range-separated hybrid. \"HSE06, relaxed\" is no single point, but has each structure converged again in HSE06. The hybrids ran only at each cell's weightiest sites and saddles, of which there are mostly 10 to 25. The ionised vacancy's lowest site is the lowest of a search with a short anneal, net of any lasting gain that was found in the glass, and without changes that span the cell, which can lie lower. A neutral form counts only if it keeps its electrons, though one that gives them to the conduction band may lie lower. The methods share their cells, so they can agree on a difference that is only the cells' scatter, and the margin is only about one standard error of a difference. A formation energy has the Fermi level at the same method's conduction edge, with the atoms at rest, counts O from ½O₂ and H from ½H₂, and has Kumagai and Oba's correction for a charge's images, as the mean over the cell's converged structures at that charge. The level is the Fermi level at which the lowest forms that were found at the two charges tie, wherever they lie in the cell. It's counted from that edge, so one in the gap is negative. We found no measured thermodynamic level or formation energy of this defect in an amorphous film, so those and their trends with composition are unchecked. In crystalline ZnO, each method makes the vacancy deep, with no stable +1 charge, as is observed. Its filled level's depth there was 32% (1.0 eV) less than its absorption peak's energy in HSE06, which misses our bar of 0.8 eV, and 9 to 11% less in DD-PBE0 and HISS. With no bar set, 53 neutral vacancies' filled levels in amorphous InGaZnO₄ were compared with the mean optical depths of states in two sorts of transistor, which were put down to vacancies only by comparison with DFT. On average HSE06's were 17 and 31% too shallow, DD-PBE0's 36 and 13% too deep, and HISS's within 15%. HSE06's gap of amorphous InGaZnO₄ is 21% under measured ones, and DD-PBE0's and HISS's are 8 to 9% over."], "members": [{"member": "In:Ga:Zn = 5:0:1, cooled at 30 K/ps", "note": "6 cells have it, and the standard error is about 0.07.", "r²SCAN": 1.0, "HSE06": 1.01, "DD-PBE0": 1.59, "HISS": 1.93, "HSE06, relaxed": 1.1}, {"member": "In:Ga:Zn = 4:1:1, cooled at 10 K/ps", "note": "7 cells have it, and the standard error is about 0.12.", "r²SCAN": 1.4, "HSE06": 1.47, "DD-PBE0": 2.13, "HISS": 2.26, "HSE06, relaxed": 1.55}, {"member": "In:Ga:Zn = 3:2:1, cooled at 10 K/ps", "note": "8 cells have it, and the standard error is about 0.09.", "r²SCAN": 1.84, "HSE06": 1.89, "DD-PBE0": 2.64, "HISS": 2.75, "HSE06, relaxed": 1.98}, {"member": "In:Ga:Zn = 2:3:1, cooled at 10 K/ps", "note": "7 cells have it, and the standard error is about 0.07.", "r²SCAN": 1.9, "HSE06": 2.09, "DD-PBE0": 2.96, "HISS": 2.99, "HSE06, relaxed": 2.19}, {"member": "In:Ga:Zn = 1:4:1, cooled at 10 K/ps", "note": "8 cells have it, and the standard error is about 0.12.", "r²SCAN": 2.58, "HSE06": 2.78, "DD-PBE0": 3.76, "HISS": 3.65, "HSE06, relaxed": 2.84}, {"member": "In:Ga:Zn = 0:5:1, cooled at 10 K/ps", "note": "8 cells have it, and the standard error is about 0.08.", "r²SCAN": 3.13, "HSE06": 3.44, "DD-PBE0": 4.56, "HISS": 4.36, "HSE06, relaxed": 3.48}], "agreement": {"margin": 0.17, "all methods": {"on_each_member's_sign": {"agree": 6, "disagree": 0}, "on_each_pair's_order": {"agree": 14, "disagree": 0, "too_close_to_tell": 1}}, "HSE06 against r²SCAN": {"on_each_member's_sign": {"agree": 6, "disagree": 0}, "on_each_pair's_order": {"agree": 14, "disagree": 0, "too_close_to_tell": 1}, "mean_difference": 0.138, "mean_absolute_difference_as_percent_of_the_mean_size": 7.0, "mean_absolute_difference_in_changes_between_members_as_percent_of_their_mean_size": 14.5}, "DD-PBE0 against r²SCAN": {"on_each_member's_sign": {"agree": 6, "disagree": 0}, "on_each_pair's_order": {"agree": 14, "disagree": 0, "too_close_to_tell": 1}, "mean_difference": 0.965, "mean_absolute_difference_as_percent_of_the_mean_size": 48.9, "mean_absolute_difference_in_changes_between_members_as_percent_of_their_mean_size": 40.8}, "HISS against r²SCAN": {"on_each_member's_sign": {"agree": 6, "disagree": 0}, "on_each_pair's_order": {"agree": 14, "disagree": 0, "too_close_to_tell": 1}, "mean_difference": 1.01, "mean_absolute_difference_as_percent_of_the_mean_size": 51.4}, "HSE06, relaxed against r²SCAN": {"on_each_member's_sign": {"agree": 6, "disagree": 0}, "on_each_pair's_order": {"agree": 14, "disagree": 0, "too_close_to_tell": 1}, "mean_difference": 0.215, "mean_absolute_difference_as_percent_of_the_mean_size": 10.9, "mean_absolute_difference_in_changes_between_members_as_percent_of_their_mean_size": 12.7}}}, {"quantity": "the mean over cells of a cell's lowest formation energy at charge 0, with the Fermi level at the conduction edge, in eV", "methods_and_checks": ["Plane-wave PAW DFT, in periodic amorphous cells of about 72 metal atoms that a learned potential quenched and r²SCAN relaxed. r²SCAN found the structures, and the hybrids are single points there. DD-PBE0 has 1/ε∞ of exact exchange, and HISS is a double range-separated hybrid. \"HSE06, relaxed\" is no single point, but has each structure converged again in HSE06. The hybrids ran only at each cell's weightiest sites and saddles, of which there are mostly 10 to 25. The ionised vacancy's lowest site is the lowest of a search with a short anneal, net of any lasting gain that was found in the glass, and without changes that span the cell, which can lie lower. A neutral form counts only if it keeps its electrons, though one that gives them to the conduction band may lie lower. The methods share their cells, so they can agree on a difference that is only the cells' scatter, and the margin is only about one standard error of a difference. A formation energy has the Fermi level at the same method's conduction edge, with the atoms at rest, counts O from ½O₂ and H from ½H₂, and has Kumagai and Oba's correction for a charge's images, as the mean over the cell's converged structures at that charge. The level is the Fermi level at which the lowest forms that were found at the two charges tie, wherever they lie in the cell. It's counted from that edge, so one in the gap is negative. We found no measured thermodynamic level or formation energy of this defect in an amorphous film, so those and their trends with composition are unchecked. In crystalline ZnO, each method makes the vacancy deep, with no stable +1 charge, as is observed. Its filled level's depth there was 32% (1.0 eV) less than its absorption peak's energy in HSE06, which misses our bar of 0.8 eV, and 9 to 11% less in DD-PBE0 and HISS. With no bar set, 53 neutral vacancies' filled levels in amorphous InGaZnO₄ were compared with the mean optical depths of states in two sorts of transistor, which were put down to vacancies only by comparison with DFT. On average HSE06's were 17 and 31% too shallow, DD-PBE0's 36 and 13% too deep, and HISS's within 15%. HSE06's gap of amorphous InGaZnO₄ is 21% under measured ones, and DD-PBE0's and HISS's are 8 to 9% over."], "members": [{"member": "In:Ga:Zn = 5:0:1, cooled at 30 K/ps", "note": "7 cells have it, and the standard error is about 0.11.", "r²SCAN": 2.54, "HSE06": 2.25, "DD-PBE0": 2.26, "HISS": 2.59, "HSE06, relaxed": 2.25}, {"member": "In:Ga:Zn = 4:1:1, cooled at 10 K/ps", "note": "7 cells have it, and the standard error is about 0.06.", "r²SCAN": 2.68, "HSE06": 2.44, "DD-PBE0": 2.46, "HISS": 2.81, "HSE06, relaxed": 2.43}, {"member": "In:Ga:Zn = 3:2:1, cooled at 10 K/ps", "note": "8 cells have it, and the standard error is about 0.13.", "r²SCAN": 2.55, "HSE06": 2.31, "DD-PBE0": 2.35, "HISS": 2.68, "HSE06, relaxed": 2.31}, {"member": "In:Ga:Zn = 2:3:1, cooled at 10 K/ps", "note": "8 cells have it, and the standard error is about 0.06.", "r²SCAN": 2.74, "HSE06": 2.46, "DD-PBE0": 2.51, "HISS": 2.78, "HSE06, relaxed": 2.46}, {"member": "In:Ga:Zn = 1:4:1, cooled at 10 K/ps", "note": "8 cells have it, and the standard error is about 0.09.", "r²SCAN": 2.83, "HSE06": 2.58, "DD-PBE0": 2.64, "HISS": 2.88, "HSE06, relaxed": 2.58}, {"member": "In:Ga:Zn = 0:5:1, cooled at 10 K/ps", "note": "8 cells have it, and the standard error is about 0.06.", "r²SCAN": 2.93, "HSE06": 2.75, "DD-PBE0": 2.85, "HISS": 3.07, "HSE06, relaxed": 2.75}], "agreement": {"margin": 0.18, "all methods": {"on_each_member's_sign": {"agree": 6, "disagree": 0}, "on_each_pair's_order": {"agree": 7, "disagree": 0, "too_close_to_tell": 8}}, "HSE06 against r²SCAN": {"on_each_member's_sign": {"agree": 6, "disagree": 0}, "on_each_pair's_order": {"agree": 7, "disagree": 0, "too_close_to_tell": 8}, "mean_difference": -0.247, "mean_absolute_difference_as_percent_of_the_mean_size": 9.1, "mean_absolute_difference_in_changes_between_members_as_percent_of_their_mean_size": 23.9}, "DD-PBE0 against r²SCAN": {"on_each_member's_sign": {"agree": 6, "disagree": 0}, "on_each_pair's_order": {"agree": 7, "disagree": 0, "too_close_to_tell": 8}, "mean_difference": -0.2, "mean_absolute_difference_as_percent_of_the_mean_size": 7.4, "mean_absolute_difference_in_changes_between_members_as_percent_of_their_mean_size": 40.0}, "HISS against r²SCAN": {"on_each_member's_sign": {"agree": 6, "disagree": 0}, "on_each_pair's_order": {"agree": 7, "disagree": 0, "too_close_to_tell": 8}, "mean_difference": 0.09, "mean_absolute_difference_as_percent_of_the_mean_size": 3.3, "mean_absolute_difference_in_changes_between_members_as_percent_of_their_mean_size": 28.8}, "HSE06, relaxed against r²SCAN": {"on_each_member's_sign": {"agree": 6, "disagree": 0}, "on_each_pair's_order": {"agree": 7, "disagree": 0, "too_close_to_tell": 8}, "mean_difference": -0.248, "mean_absolute_difference_as_percent_of_the_mean_size": 9.2}}}, {"quantity": "the mean over cells of the long-range barrier at charge +2, in eV", "methods_and_checks": ["Plane-wave PAW DFT, in periodic amorphous cells of about 72 metal atoms that a learned potential quenched and r²SCAN relaxed. r²SCAN found the structures, and the hybrids are single points there. DD-PBE0 has 1/ε∞ of exact exchange, and HISS is a double range-separated hybrid. \"HSE06, relaxed\" is no single point, but has each structure converged again in HSE06. The hybrids ran only at each cell's weightiest sites and saddles, of which there are mostly 10 to 25. The ionised vacancy's lowest site is the lowest of a search with a short anneal, net of any lasting gain that was found in the glass, and without changes that span the cell, which can lie lower. A neutral form counts only if it keeps its electrons, though one that gives them to the conduction band may lie lower. The methods share their cells, so they can agree on a difference that is only the cells' scatter, and the margin is only about one standard error of a difference. D is the diffusivity of one defect of charge +2 on a cell's network of hops, and the barrier is that of the lowest way across it. D is the vacancy's, as the net flow of O that it carries, and not a tracer's. D at the edge is for the Fermi level at the conduction edge, if the ionised vacancy freely becomes the cell's lowest neutral one, which is assumed not to move. That one's hops would raise it, and a lower neutral form would lower it. It leaves out the charge +1, and the change in vibrations between those two. We found no measured barrier or rate that is known to be this defect's, so these values are unchecked. Models of films' anneals and transistors' drift that were built on like calculations have missed their tests against measurements."], "members": [{"member": "In:Ga:Zn = 5:0:1, cooled at 30 K/ps", "note": "6 cells have it, and the standard error is about 0.09.", "r²SCAN": 1.15, "HSE06": 1.19, "DD-PBE0": 1.19, "HISS": 1.34, "HSE06, relaxed": 1.18}, {"member": "In:Ga:Zn = 4:1:1, cooled at 10 K/ps", "note": "7 cells have it, and the standard error is about 0.08.", "r²SCAN": 1.31, "HSE06": 1.38, "DD-PBE0": 1.39, "HISS": 1.62, "HSE06, relaxed": 1.37}, {"member": "In:Ga:Zn = 3:2:1, cooled at 10 K/ps", "note": "8 cells have it, and the standard error is about 0.07.", "r²SCAN": 1.27, "HSE06": 1.41, "DD-PBE0": 1.44, "HISS": 1.64, "HSE06, relaxed": 1.41}, {"member": "In:Ga:Zn = 2:3:1, cooled at 10 K/ps", "note": "7 cells have it, and the standard error is about 0.10.", "r²SCAN": 1.57, "HSE06": 1.56, "DD-PBE0": 1.59, "HISS": 1.72, "HSE06, relaxed": 1.54}, {"member": "In:Ga:Zn = 1:4:1, cooled at 10 K/ps", "note": "8 cells have it, and the standard error is about 0.12.", "r²SCAN": 1.45, "HSE06": 1.55, "DD-PBE0": 1.62, "HISS": 1.81, "HSE06, relaxed": 1.56}, {"member": "In:Ga:Zn = 0:5:1, cooled at 10 K/ps", "note": "8 cells have it, and the standard error is about 0.08.", "r²SCAN": 1.65, "HSE06": 1.68, "DD-PBE0": 1.74, "HISS": 1.81, "HSE06, relaxed": 1.68}], "agreement": {"margin": 0.17, "all methods": {"on_each_member's_sign": {"agree": 6, "disagree": 0}, "on_each_pair's_order": {"agree": 4, "disagree": 0, "too_close_to_tell": 11}}, "HSE06 against r²SCAN": {"on_each_member's_sign": {"agree": 6, "disagree": 0}, "on_each_pair's_order": {"agree": 6, "disagree": 0, "too_close_to_tell": 9}, "mean_difference": 0.0617, "mean_absolute_difference_as_percent_of_the_mean_size": 4.6, "mean_absolute_difference_in_changes_between_members_as_percent_of_their_mean_size": 28.0}, "DD-PBE0 against r²SCAN": {"on_each_member's_sign": {"agree": 6, "disagree": 0}, "on_each_pair's_order": {"agree": 7, "disagree": 0, "too_close_to_tell": 8}, "mean_difference": 0.095, "mean_absolute_difference_as_percent_of_the_mean_size": 6.8, "mean_absolute_difference_in_changes_between_members_as_percent_of_their_mean_size": 32.5}, "HISS against r²SCAN": {"on_each_member's_sign": {"agree": 6, "disagree": 0}, "on_each_pair's_order": {"agree": 4, "disagree": 0, "too_close_to_tell": 11}, "mean_difference": 0.257, "mean_absolute_difference_as_percent_of_the_mean_size": 18.3, "mean_absolute_difference_in_changes_between_members_as_percent_of_their_mean_size": 51.4}, "HSE06, relaxed against r²SCAN": {"on_each_member's_sign": {"agree": 6, "disagree": 0}, "on_each_pair's_order": {"agree": 5, "disagree": 0, "too_close_to_tell": 10}, "mean_difference": 0.0567, "mean_absolute_difference_as_percent_of_the_mean_size": 4.8, "mean_absolute_difference_in_changes_between_members_as_percent_of_their_mean_size": 31.6}}}, {"quantity": "the mean over cells of the formation energy at charge +2 at the top of the lowest way of hops across a cell, with the Fermi level at the conduction edge, in eV", "methods_and_checks": ["Plane-wave PAW DFT, in periodic amorphous cells of about 72 metal atoms that a learned potential quenched and r²SCAN relaxed. r²SCAN found the structures, and the hybrids are single points there. DD-PBE0 has 1/ε∞ of exact exchange, and HISS is a double range-separated hybrid. \"HSE06, relaxed\" is no single point, but has each structure converged again in HSE06. The hybrids ran only at each cell's weightiest sites and saddles, of which there are mostly 10 to 25. The ionised vacancy's lowest site is the lowest of a search with a short anneal, net of any lasting gain that was found in the glass, and without changes that span the cell, which can lie lower. A neutral form counts only if it keeps its electrons, though one that gives them to the conduction band may lie lower. The methods share their cells, so they can agree on a difference that is only the cells' scatter, and the margin is only about one standard error of a difference. A formation energy has the Fermi level at the same method's conduction edge, with the atoms at rest, counts O from ½O₂ and H from ½H₂, and has Kumagai and Oba's correction for a charge's images, as the mean over the cell's converged structures at that charge. The level is the Fermi level at which the lowest forms that were found at the two charges tie, wherever they lie in the cell. It's counted from that edge, so one in the gap is negative. We found no measured barrier or rate that is known to be this defect's, so these values are unchecked. Models of films' anneals and transistors' drift that were built on like calculations have missed their tests against measurements."], "members": [{"member": "In:Ga:Zn = 5:0:1, cooled at 30 K/ps", "note": "6 cells have it, and the standard error is about 0.11.", "r²SCAN": 2.15, "HSE06": 2.21, "DD-PBE0": 2.78, "HISS": 3.27, "HSE06, relaxed": 2.29}, {"member": "In:Ga:Zn = 4:1:1, cooled at 10 K/ps", "note": "7 cells have it, and the standard error is about 0.10.", "r²SCAN": 2.72, "HSE06": 2.84, "DD-PBE0": 3.52, "HISS": 3.89, "HSE06, relaxed": 2.92}, {"member": "In:Ga:Zn = 3:2:1, cooled at 10 K/ps", "note": "8 cells have it, and the standard error is about 0.07.", "r²SCAN": 3.12, "HSE06": 3.31, "DD-PBE0": 4.08, "HISS": 4.39, "HSE06, relaxed": 3.38}, {"member": "In:Ga:Zn = 2:3:1, cooled at 10 K/ps", "note": "7 cells have it, and the standard error is about 0.07.", "r²SCAN": 3.47, "HSE06": 3.65, "DD-PBE0": 4.55, "HISS": 4.71, "HSE06, relaxed": 3.74}, {"member": "In:Ga:Zn = 1:4:1, cooled at 10 K/ps", "note": "8 cells have it, and the standard error is about 0.11.", "r²SCAN": 4.03, "HSE06": 4.34, "DD-PBE0": 5.38, "HISS": 5.46, "HSE06, relaxed": 4.39}, {"member": "In:Ga:Zn = 0:5:1, cooled at 10 K/ps", "note": "8 cells have it, and the standard error is about 0.09.", "r²SCAN": 4.78, "HSE06": 5.12, "DD-PBE0": 6.3, "HISS": 6.17, "HSE06, relaxed": 5.16}], "agreement": {"margin": 0.16, "all methods": {"on_each_member's_sign": {"agree": 6, "disagree": 0}, "on_each_pair's_order": {"agree": 15, "disagree": 0}}, "HSE06 against r²SCAN": {"on_each_member's_sign": {"agree": 6, "disagree": 0}, "on_each_pair's_order": {"agree": 15, "disagree": 0}, "mean_difference": 0.2, "mean_absolute_difference_as_percent_of_the_mean_size": 5.9, "mean_absolute_difference_in_changes_between_members_as_percent_of_their_mean_size": 11.4}, "DD-PBE0 against r²SCAN": {"on_each_member's_sign": {"agree": 6, "disagree": 0}, "on_each_pair's_order": {"agree": 15, "disagree": 0}, "mean_difference": 1.06, "mean_absolute_difference_as_percent_of_the_mean_size": 31.3, "mean_absolute_difference_in_changes_between_members_as_percent_of_their_mean_size": 35.7}, "HISS against r²SCAN": {"on_each_member's_sign": {"agree": 6, "disagree": 0}, "on_each_pair's_order": {"agree": 15, "disagree": 0}, "mean_difference": 1.27, "mean_absolute_difference_as_percent_of_the_mean_size": 37.6, "mean_absolute_difference_in_changes_between_members_as_percent_of_their_mean_size": 12.9}, "HSE06, relaxed against r²SCAN": {"on_each_member's_sign": {"agree": 6, "disagree": 0}, "on_each_pair's_order": {"agree": 15, "disagree": 0}, "mean_difference": 0.268, "mean_absolute_difference_as_percent_of_the_mean_size": 7.9, "mean_absolute_difference_in_changes_between_members_as_percent_of_their_mean_size": 9.7}}}, {"quantity": "the mean over cells of log10 of D, in cm²/s, at 300 °C", "methods_and_checks": ["Plane-wave PAW DFT, in periodic amorphous cells of about 72 metal atoms that a learned potential quenched and r²SCAN relaxed. r²SCAN found the structures, and the hybrids are single points there. DD-PBE0 has 1/ε∞ of exact exchange, and HISS is a double range-separated hybrid. \"HSE06, relaxed\" is no single point, but has each structure converged again in HSE06. The hybrids ran only at each cell's weightiest sites and saddles, of which there are mostly 10 to 25. The ionised vacancy's lowest site is the lowest of a search with a short anneal, net of any lasting gain that was found in the glass, and without changes that span the cell, which can lie lower. A neutral form counts only if it keeps its electrons, though one that gives them to the conduction band may lie lower. The methods share their cells, so they can agree on a difference that is only the cells' scatter, and the margin is only about one standard error of a difference. D is the diffusivity of one defect of charge +2 on a cell's network of hops, and the barrier is that of the lowest way across it. D is the vacancy's, as the net flow of O that it carries, and not a tracer's. D at the edge is for the Fermi level at the conduction edge, if the ionised vacancy freely becomes the cell's lowest neutral one, which is assumed not to move. That one's hops would raise it, and a lower neutral form would lower it. It leaves out the charge +1, and the change in vibrations between those two. We found no measured barrier or rate that is known to be this defect's, so these values are unchecked. Models of films' anneals and transistors' drift that were built on like calculations have missed their tests against measurements."], "members": [{"member": "In:Ga:Zn = 5:0:1, cooled at 30 K/ps", "note": "6 cells have it, and the standard error is about 0.7.", "r²SCAN": -11.4}, {"member": "In:Ga:Zn = 4:1:1, cooled at 10 K/ps", "note": "7 cells have it, and the standard error is about 0.8.", "r²SCAN": -12.6, "HSE06": -13.1, "DD-PBE0": -13.2, "HSE06, relaxed": -13.1}, {"member": "In:Ga:Zn = 3:2:1, cooled at 10 K/ps", "note": "8 cells have it, and the standard error is about 0.5.", "r²SCAN": -12.3, "HSE06": -13.2, "DD-PBE0": -13.4, "HSE06, relaxed": -13.2}, {"member": "In:Ga:Zn = 2:3:1, cooled at 10 K/ps", "note": "7 cells have it, and the standard error is about 0.9.", "HISS": -15.6, "HSE06, relaxed": -14.7}, {"member": "In:Ga:Zn = 1:4:1, cooled at 10 K/ps", "note": "8 cells have it, and the standard error is about 1.3.", "r²SCAN": -13.8, "HSE06": -14.7, "DD-PBE0": -15.4, "HSE06, relaxed": -14.7}, {"member": "In:Ga:Zn = 0:5:1, cooled at 10 K/ps", "note": "8 cells have it, and the standard error is about 0.7.", "r²SCAN": -15.6, "HSE06": -15.8, "DD-PBE0": -16.1, "HSE06, relaxed": -15.9}]}, {"quantity": "the mean over cells of log10 of D at the edge, in cm²/s, at 300 °C", "methods_and_checks": ["Plane-wave PAW DFT, in periodic amorphous cells of about 72 metal atoms that a learned potential quenched and r²SCAN relaxed. r²SCAN found the structures, and the hybrids are single points there. DD-PBE0 has 1/ε∞ of exact exchange, and HISS is a double range-separated hybrid. \"HSE06, relaxed\" is no single point, but has each structure converged again in HSE06. The hybrids ran only at each cell's weightiest sites and saddles, of which there are mostly 10 to 25. The ionised vacancy's lowest site is the lowest of a search with a short anneal, net of any lasting gain that was found in the glass, and without changes that span the cell, which can lie lower. A neutral form counts only if it keeps its electrons, though one that gives them to the conduction band may lie lower. The methods share their cells, so they can agree on a difference that is only the cells' scatter, and the margin is only about one standard error of a difference. D is the diffusivity of one defect of charge +2 on a cell's network of hops, and the barrier is that of the lowest way across it. D is the vacancy's, as the net flow of O that it carries, and not a tracer's. D at the edge is for the Fermi level at the conduction edge, if the ionised vacancy freely becomes the cell's lowest neutral one, which is assumed not to move. That one's hops would raise it, and a lower neutral form would lower it. It leaves out the charge +1, and the change in vibrations between those two. We found no measured barrier or rate that is known to be this defect's, so these values are unchecked. Models of films' anneals and transistors' drift that were built on like calculations have missed their tests against measurements."], "members": [{"member": "In:Ga:Zn = 5:0:1, cooled at 30 K/ps", "note": "6 cells have it, and the standard error is about 0.7.", "r²SCAN": -11.4}, {"member": "In:Ga:Zn = 4:1:1, cooled at 10 K/ps", "note": "7 cells have it, and the standard error is about 0.7.", "r²SCAN": -12.6, "HSE06": -13.1, "DD-PBE0": -13.3, "HSE06, relaxed": -13.1}, {"member": "In:Ga:Zn = 3:2:1, cooled at 10 K/ps", "note": "8 cells have it, and the standard error is about 0.6.", "r²SCAN": -12.3, "HSE06": -13.3, "HSE06, relaxed": -13.4}, {"member": "In:Ga:Zn = 2:3:1, cooled at 10 K/ps", "note": "7 cells have it, and the standard error is about 0.8.", "HSE06, relaxed": -14.7}, {"member": "In:Ga:Zn = 1:4:1, cooled at 10 K/ps", "note": "8 cells have it, and the standard error is about 1.1.", "r²SCAN": -13.9}, {"member": "In:Ga:Zn = 0:5:1, cooled at 10 K/ps", "note": "8 cells have it, and the standard error is about 0.7."}]}]}